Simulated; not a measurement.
{"formula": "BaCo2V2O8", "space_group": "R-3", "property": "Bader charges", "method": {"name": "r²SCAN+U (U = 2.3 eV on Co and 1 eV on V), with Bader's analysis of the density", "program": "our DFT code", "known_error": "In our tests on over 100 crystals, our DFT code's and VASP's mean charges of an element differed by 0.01 e in the median, and by about 0.3 e at most, in perchlorates, where our DFT code's match a calculation with all the electrons."}, "notes": ["Sites are numbered by element in the order of the structure's list, and are given only where an element's atoms differ by 0.05 e or more.", "A Bader charge is not an oxidation state: in a salt it's usually smaller, and in an alloy it also counts how the atoms share the space.", "Our own script averages the atoms' charges, and gives any maximum of the density on a bond between two like atoms of a non-metal or metalloid to those atoms.", "The remaining notes are on the crystal's structure and ground state.", "In our tests on oxides, the gap in r²SCAN with a U missed measured ones by 0.5 eV on average, and was about as often too wide as too narrow.", "r²SCAN+U can choose the wrong magnetic order, or give one to a crystal that really has none."], "caution": "The crystal's structure or ground state is in some doubt; see the notes after the results.", "values": {"mean_charges_e": {"Ba": 1.67, "Co": 1.46, "V": 2.24, "O": -1.13}, "charges_of_unlike_sites_e": {"O1": -1.04, "O2": -1.17}, "mean_basin_volumes_Å3": {"Ba": 24.1, "Co": 8.8, "V": 7.4, "O": 13.9}}, "structure": {"cell": {"a": 5.077, "c": 22.474}, "sites": [["Ba", "3a", 0, 0, 0], ["Co", "6c", 0, 0, 0.1714], ["V", "6c", 0, 0, 0.4238], ["O", "6c", 0, 0, 0.35], ["O", "18f", 0.014, 0.3323, 0.1135]], "relaxed_in": "r²SCAN+U (U = 2.3 eV on Co and 1 eV on V)", "starting_structure": "a calculated one from the Open Quantum Materials Database"}, "ground_state": {"method": "r²SCAN+U", "program": "our DFT code", "energy_above_hull_meV_per_atom": 8, "magnetic_order": "antiferromagnetic"}, "notes_on_the_results": {"notes": ["The remaining notes are on the crystal's structure and ground state.", "The crystal lies 8 meV per atom above another structure of this formula, a measured one (COD 1560796) in space group I4_1/acd."]}, "run_times": {"this_property": ["Our DFT code, r²SCAN+U single point with Bader charges (13 atoms, 256 k-points, spin-polarised): 35 s on 16 vCPUs (AMD EPYC)."]}}